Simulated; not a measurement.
{"formula": "FeRhO4", "space_group": "P2_1/c", "property": "relaxed structure and formation energy", "method": {"name": "r²SCAN+U (U = 2.5 eV on Fe)", "program": "dft", "known_error": "On oxides and halides with a U in our tests, it missed measured formation enthalpies by 0.03 eV per atom and volumes by 1% on average. Its competing phases and elements may have used one too. Put on one zero, their energies agreed within 0.13 meV per atom in nine of ten, but about one magnetic run in fifty ended in another state."}, "notes": ["A learned potential took the relaxation's first steps, and DFT finished it. No distortion of lower symmetry was looked for, except any that an order of spins or orbitals brings, so the crystal may be unstable against one.", "The hull is built from a list of measured and predicted phases of these elements, in the same method. Most of those were relaxed by a learned potential and then loosely by DFT, which in a few left the potential's cell as it was.", "The energies of the metals with a U, and of O₂, F₂ and Cl₂, each have a shift that is fitted to measured formation enthalpies.", "The states at the Fermi level are averaged over about 0.1 eV.", "A label such as O1 counts that element's sites, in the structure's order.", "The formation energy is relative to Fe's fitted energy, fcc Rh and O₂'s fitted energy.", "Our list of phases has no other structure of this formula, so none was compared.", "The calculation leaves out spin–orbit coupling, which is strong on Rh, and can change or remove the moments, and with them the order and any gap.", "r²SCAN+U can choose the wrong magnetic order, or give one to a crystal that really has none."], "caution": "Some of these results are doubtful; see the notes after them.", "structure": {"cell": {"a": 5.456, "b": 4.459, "c": 5.458, "beta": 111.89}, "sites": [["Fe", "2a", 0, 0, 0], ["Rh", "2d", 0.5, 0, 0.5], ["O", "4e", 0.1586, 0.2022, 0.3477], ["O", "4e", 0.3443, 0.7089, 0.6584]], "relaxed_in": "r²SCAN+U (U = 2.5 eV on Fe)", "before_relaxation": {"source": "a calculated one from the Alexandria database", "space_group": "P2_1/c", "cell": {"a": 5.564, "b": 4.577, "c": 5.49, "beta": 111.89}, "sites": [["Fe", "2a", 0, 0, 0], ["Rh", "2d", 0.5, 0, 0.5], ["O", "4e", 0.1564, 0.1958, 0.3497], ["O", "4e", 0.3506, 0.7047, 0.657]]}}, "values": {"formation_energy_eV_per_atom": -1.157, "energy_above_hull_meV_per_atom": 80, "band_gap_eV": 0.0, "states_at_fermi_level_per_eV_per_atom": 0.28, "unenhanced_sommerfeld_coefficient_mJ_per_K2_per_mol_of_atoms": 0.67, "density_g_per_cm3": 6.0, "volume_Å3_per_atom": 10.27, "magnetic_order": "ferrimagnetic", "kind_of_order_is_decided_in_this_method": true, "net_moment_μB_per_formula_unit": 3.02, "dimensions_of_bonding": 3, "is_polar": false, "nearest_neighbours_Å": {"Rh–O": 1.92, "Fe–O": 1.93}, "neighbours": {"Fe": "6 O (2 at 1.93 and 4 at 1.98 Å) [FeO₆ octahedron, angles 78 to 102°]", "Rh": "6 O (2 at 1.92, 2 at 1.95 and 2 at 1.97 Å) [RhO₆ octahedron, angles 79 to 101°]", "O1": "2 Fe at 1.93 and 1.98 Å and 1 Rh at 1.95 Å", "O2": "2 Rh at 1.92 and 1.97 Å and 1 Fe at 1.98 Å"}, "shortest_distances_of_other_pairs_Å": {"Fe–Rh": 3.06, "Fe–Fe": 3.52, "Rh–Rh": 3.52}, "lowest_mixture_of_other_formulas": [{"formula": "RhO2", "space_group": "P4_2/mnm", "share_of_atoms": 0.5, "formation_energy_eV_per_atom": -1.055, "structure_is_from": "the Materials Project"}, {"formula": "Fe2O3", "space_group": "R-3c", "share_of_atoms": 0.417, "formation_energy_eV_per_atom": -1.703, "structure_is_from": "the Materials Project"}, {"formula": "O2", "share_of_atoms": 0.083}], "energy_above_that_mixture_meV_per_atom": 80}, "notes_on_the_results": {"notes": ["Through its 6 O, Fe shares edges with 2 Rh, and corners with 4 Fe (Fe–O–Fe 128°) and 4 Rh. Through its 6 O, Rh shares edges with 2 Fe, and corners with 4 Fe and 4 Rh (Rh–O–Rh 130°).", "Occupations of the d shells' natural orbitals, out of 1 for each spin, with U = 2.5 eV on Fe: Fe, majority 0.99 × 3, 0.97, 0.90 and minority 0.29, 0.26, 0.15, 0.13, 0.05.", "The electrons with a U may settle in several states, and this is the lowest that a search found in this cell.", "It has no gap, as the valence and conduction bands overlap, by at least 0.52 eV.", "The crystal comes out as a metal with its U, which suits insulators: a U favours moments, and an order of charges or orbitals that would open a gap can be missed."]}, "run_times": {"relaxation_and_ground_state": ["The learned potential PET-OMat, first guess at the structure, which DFT may not use (12 atoms): 10 s on 4 vCPUs (AMD EPYC).", "r²SCAN+U single point, 6 runs (12 atoms): from 10 s (48 k-points, spin-polarised, light settings) to 24 s (72 k-points, spin-polarised) on 4 vCPUs (AMD EPYC), summing to 87 s.", "r²SCAN+U single point, 28 runs (spin-polarised): from 9 s (12 atoms, 216 k-points, light settings) to 1.8 min (24 atoms, 360 k-points) on 16 vCPUs, summing to 14 min.", "r²SCAN+U search for the lowest filling of the orbitals, 2 runs (12 atoms, 24 k-points, spin-polarised, light settings): 10 to 46 s each on 4 vCPUs (AMD EPYC).", "r²SCAN+U relaxation, 7 runs (spin-polarised): from 30 s (12 atoms, 288 k-points, 7 steps) to 67 s (24 atoms, 168 k-points, 6 steps) on 16 vCPUs (AMD EPYC), summing to 6.5 min.", "r²SCAN+U single point with band energies, 4 runs (12 atoms, 720 k-points, spin-polarised): from 20 s (bands at 17 k-points) to 42 s (bands at 482 k-points) on 16 vCPUs (AMD EPYC), summing to 1.9 min.", "Together these used 6.1 vCPU-hours."]}}